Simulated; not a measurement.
{"material": "amorphous Y₂O₃ on Si₃Ge", "family": "amorphous insulators on silicon, germanium and other cubic channels", "design": {"channel": "Si3Ge", "host": "Y", "guest": null, "share": 0.3, "nitrogen": 0}, "what": "one periodic stack of amorphous Y₂O₃ and Si₃Ge(001), with two interfaces", "formula": "Y44Ge24O82Si64", "method": "A stack is periodic, with two abrupt interfaces on Si₃Ge(001), and has no native oxide, interlayer, hydrogen or fixed charge. The insulator has just enough extra anions to take the electrons of the faces' cut bonds. The channel is an unstrained, ordered cell of eight atoms, and not a random alloy. The insulator was melted and quenched between the faces by the learned potential PET-MAD, with every mass set to 25 u, under restraints that keep the channel whole, its back bonds free of anions, the anions apart and the film unpolarised. Then r²SCAN relaxed it for up to about eight steps at one k-point, with the channel's inner planes held, and lined up the two sides by the potentials at their atoms. The insulator's edges are medians over 6 cells of the glass alone, which PET-MAD quenched and r²SCAN relaxed. They are from PBE0 with 1/ε∞ of exact exchange, in one snapshot of PET-MAD's zero-point and 300 K vibrations. The channel's edges are HSE06's at r²SCAN's lattice, with the valence edge raised as spin–orbit coupling raises r²SCAN's. The code is our DFT code, but for the channel's lattice and spin–orbit shift and the glass's ε∞, which are VASP's.", "check_against_measurements": {"summary": "This method failed its check, against internal photoemission from one group on 12 channels and photoemission from seven groups on silicon. Between channels, a change in the insulator's conduction edge over the channel's valence edge was 0.68 eV off (root mean square), where 0.5 was allowed and predicting no change gives 0.70. A change of insulator was 0.69 eV off for electrons, against 0.64, and 0.87 for holes, against 0.92. Without silica, both were about twice as far off as predicting no change. Against internal photoemission, the conduction edges of insulators other than silica lay 0.5 eV too low on silicon, on average, and 0.5 eV too high on germanium. Barriers for holes were 0.7 eV too high on average, and Al₂O₃'s and HfO₂'s on silicon 0.9 to 2.3 eV too high. Nine of the alloy channels weren't compared, SiGe among them. The channel's gap, which the barrier for electrons subtracts, is unchecked, as are the density, the permittivity and the bonds.", "properties": {}}, "caveats": ["The potential feels no long-range field, and it sets where the ions near the interface end up, and so the interface's dipole. Melting eight pairs again in r²SCAN moved their mean barriers by up to 0.7 eV, and the standard errors leave that out.", "A stack has a gap if r²SCAN gives it over 0.3 eV at its one k-point. The others are averaged in, and the mean is unsound if they are the majority.", "By our own rule, a cell is partly crystallised if its cations' strongest Bragg peak is over half a perfect crystal's. Glassy ones have 0.15 to 0.4 of it, and some lie between.", "The hybrid's gaps of these glasses can miss those of real films by about 2 eV either way. Silica's is 9.9 eV against a measured 8.9 (Afanas'ev and Stesmans, 2000)."], "against_photoemission": "This very pair wasn't compared. In the check's Y₂O₃ on Si, the insulator's conduction edge over the channel's valence edge is 0.13 eV below the median of 2 series of measurements (whose values span 0.4 eV), and the barrier for holes is 0.14 eV below the median of 2 series of measurements (whose values span 0.8 eV). This design may miss by another amount.", "this_stack": {"electron_barrier_ev": 2.057, "hole_barrier_ev": 2.491, "r2scan_gap_at_one_k_point_ev": 1.089}, "mean_of_all_stacks": {"electron_barrier_ev": 1.724, "hole_barrier_ev": 2.824, "percent_with_a_gap": 100.0}, "partly_crystallised": false, "strongest_bragg_peak_of_the_cations": 0.426, "mean_atom_of_the_channel_faces": {"bonds_to_insulator_anions": 2.0, "bonds_to_insulator_cations": 0.0, "bonds_along_the_face": 0.0, "share_with_under_four_bonds": 0.0}, "largest_force_left_ev_angstrom": 0.089, "quench_ps": 13.8, "structure_from_learned_potential": {"lattice_angstrom": [[10.99, 0.0, 0.0], [0.0, 10.99, 0.0], [0.0, 0.0, 31.366]], "sites_fractional": [["Si", 0.0319, 0.0197, 0.441], ["Si", 0.2312, 0.2339, 0.4451], ["Si", 0.9835, 0.4756, 0.4355], ["Si", 0.2612, 0.7716, 0.4403], ["Si", 0.4729, 0.9681, 0.4395], ["Si", 0.7658, 0.2804, 0.4463], ["Si", 0.5253, 0.522, 0.4384], ["Si", 0.7391, 0.7186, 0.4417], ["Ge", 0.1245, 0.3625, 0.3951], ["Si", 0.3759, 0.1263, 0.3996], ["Ge", 0.1249, 0.8765, 0.394], ["Si", 0.3759, 0.6289, 0.3976], ["Ge", 0.6271, 0.3733, 0.396], ["Si", 0.875, 0.128, 0.4026], ["Ge", 0.6223, 0.8622, 0.3983], ["Si", 0.8775, 0.6223, 0.3946], ["Si", 0.9937, 0.2435, 0.3515], ["Ge", 0.2544, 0.0053, 0.3507], ["Si", 0.9993, 0.749, 0.3509], ["Ge", 0.2504, 0.4999, 0.3524], ["Si", 0.4985, 0.247, 0.3527], ["Ge", 0.7501, 0.0003, 0.3549], ["Si", 0.4981, 0.7471, 0.3506], ["Ge", 0.7507, 0.5001, 0.3497], ["Si", 0.1236, 0.1264, 0.3066], ["Si", 0.3764, 0.3736, 0.3066], ["Si", 0.1236, 0.6264, 0.3066], ["Si", 0.3764, 0.8736, 0.3066], ["Si", 0.6236, 0.1264, 0.3066], ["Si", 0.8764, 0.3736, 0.3066], ["Si", 0.6236, 0.6264, 0.3066], ["Si", 0.8764, 0.8736, 0.3066], ["Si", 0.9986, 0.0014, 0.2638], ["Si", 0.2514, 0.2486, 0.2638], ["Si", 0.9986, 0.5014, 0.2638], ["Si", 0.2514, 0.7486, 0.2638], ["Si", 0.4986, 0.0014, 0.2638], ["Si", 0.7514, 0.2486, 0.2638], ["Si", 0.4986, 0.5014, 0.2638], ["Si", 0.7514, 0.7486, 0.2638], ["Ge", 0.1236, 0.3736, 0.22], ["Si", 0.3764, 0.1264, 0.22], ["Ge", 0.1236, 0.8736, 0.22], ["Si", 0.3764, 0.6264, 0.22], ["Ge", 0.6236, 0.3736, 0.22], ["Si", 0.8764, 0.1264, 0.22], ["Ge", 0.6236, 0.8736, 0.22], ["Si", 0.8764, 0.6264, 0.22], ["Si", 0.9986, 0.2486, 0.1752], ["Ge", 0.2514, 0.0014, 0.1752], ["Si", 0.9986, 0.7486, 0.1752], ["Ge", 0.2514, 0.5014, 0.1752], ["Si", 0.4986, 0.2486, 0.1752], ["Ge", 0.7514, 0.0014, 0.1752], ["Si", 0.4986, 0.7486, 0.1752], ["Ge", 0.7514, 0.5014, 0.1752], ["Si", 0.1236, 0.1264, 0.1314], ["Si", 0.3764, 0.3736, 0.1314], ["Si", 0.1236, 0.6264, 0.1314], ["Si", 0.3764, 0.8736, 0.1314], ["Si", 0.6236, 0.1264, 0.1314], ["Si", 0.8764, 0.3736, 0.1314], ["Si", 0.6236, 0.6264, 0.1314], ["Si", 0.8764, 0.8736, 0.1314], ["Si", 0.0011, 0.9971, 0.0885], ["Si", 0.2476, 0.2566, 0.0891], ["Si", 0.9941, 0.5054, 0.0869], ["Si", 0.2592, 0.7422, 0.0879], ["Si", 0.5019, 0.9993, 0.0873], ["Si", 0.7584, 0.2452, 0.0884], ["Si", 0.5003, 0.4966, 0.0883], ["Si", 0.7524, 0.7501, 0.0859], ["Ge", 0.1083, 0.3678, 0.0439], ["Si", 0.3913, 0.1485, 0.0488], ["Ge", 0.1332, 0.872, 0.0464], ["Si", 0.3782, 0.612, 0.0417], ["Ge", 0.6363, 0.3768, 0.0462], ["Si", 0.8844, 0.1231, 0.0432], ["Ge", 0.6162, 0.8617, 0.0398], ["Si", 0.8848, 0.6375, 0.0393], ["Si", 0.0216, 0.2212, 0.995], ["Ge", 0.2488, 0.0335, 0.011], ["Si", 0.0402, 0.7393, 0.996], ["Ge", 0.2278, 0.4952, 0.9974], ["Si", 0.536, 0.2419, 0.0002], ["Ge", 0.7443, 0.0092, 0.9997], ["Si", 0.5123, 0.7098, 0.9943], ["Ge", 0.7432, 0.5126, 0.9982], ["O", 0.2203, 0.9299, 0.809], ["Y", 0.1689, 0.2402, 0.9028], ["Y", 0.8764, 0.2586, 0.6232], ["O", 0.4518, 0.3785, 0.7026], ["Y", 0.332, 0.8542, 0.6632], ["O", 0.9108, 0.445, 0.6578], ["O", 0.6201, 0.1195, 0.9873], ["O", 0.3658, 0.075, 0.5496], ["O", 0.7314, 0.0155, 0.5357], ["O", 0.6415, 0.6083, 0.4551], ["O", 0.2128, 0.2983, 0.7386], ["O", 0.1823, 0.1858, 0.8317], ["O", 0.6111, 0.1774, 0.6008], ["Y", 0.6987, 0.0179, 0.8192], ["Y", 0.7962, 0.211, 0.9104], ["Y", 0.0581, 0.3706, 0.7026], ["Y", 0.3658, 0.5598, 0.7099], ["O", 0.7331, 0.1657, 0.7755], ["Y", 0.8575, 0.8334, 0.9071], ["Y", 0.5121, 0.3288, 0.8795], ["O", 0.9959, 0.0464, 0.7642], ["Y", 0.2198, 0.8831, 0.9162], ["O", 0.4752, 0.4729, 0.4838], ["O", 0.2269, 0.4318, 0.9457], ["O", 0.2607, 0.3039, 0.4895], ["O", 0.3618, 0.1857, 0.8943], ["O", 0.7784, 0.4422, 0.9502], ["Y", 0.2469, 0.3601, 0.8028], ["O", 0.454, 0.745, 0.8149], ["O", 0.346, 0.6476, 0.5544], ["Y", 0.6954, 0.7663, 0.6939], ["Y", 0.4919, 0.8536, 0.7568], ["Y", 0.5366, 0.3321, 0.6368], ["O", 0.025, 0.8189, 0.9529], ["O", 0.038, 0.2208, 0.5598], ["O", 0.2034, 0.7268, 0.4858], ["O", 0.3632, 0.8724, 0.4568], ["O", 0.9246, 0.6433, 0.8931], ["O", 0.8787, 0.3823, 0.4601], ["Y", 0.8442, 0.5843, 0.6094], ["Y", 0.5499, 0.5608, 0.7961], ["Y", 0.1847, 0.6257, 0.6064], ["O", 0.9102, 0.3601, 0.7479], ["O", 0.5234, 0.8329, 0.5751], ["O", 0.7605, 0.5712, 0.8182], ["Y", 0.0034, 0.4114, 0.5346], ["Y", 0.0301, 0.0478, 0.8325], ["Y", 0.2857, 0.5235, 0.5068], ["O", 0.2318, 0.7075, 0.8778], ["O", 0.1446, 0.1405, 0.9856], ["O", 0.8859, 0.1812, 0.8514], ["O", 0.8709, 0.9037, 0.8427], ["O", 0.5295, 0.8821, 0.6822], ["O", 0.007, 0.2029, 0.6741], ["O", 0.8392, 0.6497, 0.7237], ["O", 0.6968, 0.8516, 0.7732], ["Y", 0.4841, 0.0616, 0.9282], ["Y", 0.9195, 0.0505, 0.543], ["O", 0.9994, 0.6007, 0.5573], ["O", 0.1423, 0.4149, 0.8624], ["Y", 0.3505, 0.0705, 0.8332], ["O", 0.0567, 0.5292, 0.4768], ["O", 0.0043, 0.685, 0.6359], ["O", 0.3671, 0.6526, 0.6465], ["O", 0.3031, 0.7773, 0.7326], ["Y", 0.2462, 0.7209, 0.8043], ["O", 0.5282, 0.5336, 0.8699], ["Y", 0.5135, 0.6304, 0.5977], ["Y", 0.0358, 0.6746, 0.7054], ["Y", 0.8704, 0.1271, 0.7206], ["Y", 0.658, 0.4496, 0.5295], ["O", 0.1311, 0.1253, 0.4554], ["O", 0.1919, 0.4411, 0.5604], ["O", 0.6548, 0.5335, 0.6499], ["O", 0.3248, 0.9822, 0.9653], ["O", 0.1182, 0.0325, 0.8959], ["O", 0.7122, 0.356, 0.8714], ["Y", 0.4822, 0.7334, 0.8845], ["Y", 0.3164, 0.2061, 0.6874], ["O", 0.6789, 0.7537, 0.8945], ["Y", 0.3506, 0.8694, 0.5459], ["O", 0.2332, 0.8326, 0.6005], ["O", 0.6509, 0.4013, 0.7665], ["O", 0.8045, 0.7578, 0.4858], ["O", 0.7608, 0.7786, 0.6257], ["Y", 0.9362, 0.8854, 0.6347], ["O", 0.6253, 0.6203, 0.9804], ["O", 0.4023, 0.9299, 0.8843], ["O", 0.7357, 0.2521, 0.6769], ["O", 0.7956, 0.0016, 0.946], ["O", 0.6922, 0.2632, 0.4912], ["O", 0.1703, 0.5373, 0.6862], ["O", 0.6226, 0.1201, 0.8808], ["O", 0.8277, 0.3995, 0.5689], ["Y", 0.8075, 0.3399, 0.8071], ["O", 0.437, 0.7535, 0.9536], ["O", 0.2785, 0.0183, 0.698], ["O", 0.0665, 0.8604, 0.6877], ["O", 0.8695, 0.0641, 0.6105], ["O", 0.4343, 0.287, 0.814], ["O", 0.6907, 0.6235, 0.5578], ["O", 0.5089, 0.149, 0.6908], ["Y", 0.1106, 0.5671, 0.9034], ["O", 0.0543, 0.7323, 0.7754], ["Y", 0.1494, 0.9418, 0.7416], ["Y", 0.9984, 0.7432, 0.5091], ["Y", 0.7556, 0.454, 0.7057], ["Y", 0.8522, 0.7341, 0.7939], ["O", 0.9771, 0.2554, 0.9474], ["Y", 0.639, 0.0485, 0.6537], ["Y", 0.7164, 0.8244, 0.5536], ["O", 0.7928, 0.9599, 0.689], ["O", 0.5507, 0.6565, 0.7338], ["O", 0.3348, 0.2707, 0.6238], ["O", 0.1282, 0.6258, 0.9797], ["O", 0.3304, 0.5393, 0.7823], ["O", 0.5335, 0.0056, 0.4829], ["Y", 0.7395, 0.5558, 0.8896], ["Y", 0.5712, 0.1248, 0.5349], ["O", 0.5076, 0.038, 0.7892], ["Y", 0.5478, 0.2344, 0.7536], ["Y", 0.2472, 0.2341, 0.5637], ["O", 0.9298, 0.8573, 0.5612], ["O", 0.5028, 0.2842, 0.9528], ["O", 0.5213, 0.4329, 0.5756], ["O", 0.0005, 0.9493, 0.4847]]}, "structure_after_r2scan": {"lattice_angstrom": [[10.99, 0.0, 0.0], [0.0, 10.99, 0.0], [0.0, 0.0, 31.366]], "sites_fractional": [["Si", 0.0329, 0.022, 0.4397], ["Si", 0.2324, 0.235, 0.4423], ["Si", 0.9844, 0.4795, 0.4353], ["Si", 0.2659, 0.7804, 0.4402], ["Si", 0.4731, 0.9788, 0.4356], ["Si", 0.7657, 0.285, 0.4467], ["Si", 0.5217, 0.5258, 0.4388], ["Si", 0.7384, 0.7196, 0.4402], ["Ge", 0.1232, 0.3658, 0.3944], ["Si", 0.3731, 0.1293, 0.3962], ["Ge", 0.1251, 0.8781, 0.3936], ["Si", 0.3753, 0.633, 0.3977], ["Ge", 0.6238, 0.3749, 0.397], ["Si", 0.8749, 0.1314, 0.403], ["Ge", 0.6231, 0.8655, 0.3978], ["Si", 0.878, 0.6245, 0.3942], ["Si", 0.9939, 0.2445, 0.3512], ["Ge", 0.2533, 0.0052, 0.3493], ["Si", 0.0003, 0.7497, 0.3504], ["Ge", 0.2513, 0.5019, 0.3521], ["Si", 0.4995, 0.2488, 0.3516], ["Ge", 0.7518, 0.0022, 0.3544], ["Si", 0.4996, 0.7486, 0.3504], ["Ge", 0.7501, 0.4999, 0.35], ["Si", 0.1236, 0.1264, 0.3066], ["Si", 0.3764, 0.3736, 0.3066], ["Si", 0.1236, 0.6264, 0.3066], ["Si", 0.3764, 0.8736, 0.3066], ["Si", 0.6236, 0.1264, 0.3066], ["Si", 0.8764, 0.3736, 0.3066], ["Si", 0.6236, 0.6264, 0.3066], ["Si", 0.8764, 0.8736, 0.3066], ["Si", 0.9986, 0.0014, 0.2638], ["Si", 0.2514, 0.2486, 0.2638], ["Si", 0.9986, 0.5014, 0.2638], ["Si", 0.2514, 0.7486, 0.2638], ["Si", 0.4986, 0.0014, 0.2638], ["Si", 0.7514, 0.2486, 0.2638], ["Si", 0.4986, 0.5014, 0.2638], ["Si", 0.7514, 0.7486, 0.2638], ["Ge", 0.1236, 0.3736, 0.22], ["Si", 0.3764, 0.1264, 0.22], ["Ge", 0.1236, 0.8736, 0.22], ["Si", 0.3764, 0.6264, 0.22], ["Ge", 0.6236, 0.3736, 0.22], ["Si", 0.8764, 0.1264, 0.22], ["Ge", 0.6236, 0.8736, 0.22], ["Si", 0.8764, 0.6264, 0.22], ["Si", 0.9986, 0.2486, 0.1752], ["Ge", 0.2514, 0.0014, 0.1752], ["Si", 0.9986, 0.7486, 0.1752], ["Ge", 0.2514, 0.5014, 0.1752], ["Si", 0.4986, 0.2486, 0.1752], ["Ge", 0.7514, 0.0014, 0.1752], ["Si", 0.4986, 0.7486, 0.1752], ["Ge", 0.7514, 0.5014, 0.1752], ["Si", 0.1236, 0.1264, 0.1314], ["Si", 0.3764, 0.3736, 0.1314], ["Si", 0.1236, 0.6264, 0.1314], ["Si", 0.3764, 0.8736, 0.1314], ["Si", 0.6236, 0.1264, 0.1314], ["Si", 0.8764, 0.3736, 0.1314], ["Si", 0.6236, 0.6264, 0.1314], ["Si", 0.8764, 0.8736, 0.1314], ["Si", 0.9982, 0.9984, 0.0885], ["Si", 0.2468, 0.2566, 0.0889], ["Si", 0.9937, 0.5054, 0.0869], ["Si", 0.2565, 0.7442, 0.0873], ["Si", 0.5005, 0.9999, 0.0871], ["Si", 0.7547, 0.248, 0.0884], ["Si", 0.4971, 0.4987, 0.0881], ["Si", 0.7505, 0.7508, 0.0856], ["Ge", 0.1071, 0.3682, 0.0436], ["Si", 0.3861, 0.1452, 0.0477], ["Ge", 0.1272, 0.8727, 0.0459], ["Si", 0.3752, 0.6139, 0.0405], ["Ge", 0.6299, 0.3767, 0.0457], ["Si", 0.8782, 0.1243, 0.0435], ["Ge", 0.6139, 0.8635, 0.0393], ["Si", 0.8799, 0.6351, 0.039], ["Si", 0.014, 0.2224, 0.9959], ["Ge", 0.2399, 0.0331, 0.0103], ["Si", 0.0313, 0.7408, 0.9959], ["Ge", 0.2215, 0.4979, 0.9964], ["Si", 0.5278, 0.2428, 0.9998], ["Ge", 0.737, 0.014, 0.9995], ["Si", 0.5126, 0.7115, 0.994], ["Ge", 0.7379, 0.5104, 0.9974], ["O", 0.2, 0.9328, 0.8094], ["Y", 0.147, 0.246, 0.9024], ["Y", 0.8297, 0.2605, 0.6255], ["O", 0.4261, 0.3776, 0.7012], ["Y", 0.2928, 0.8536, 0.6656], ["O", 0.8828, 0.4507, 0.6584], ["O", 0.6154, 0.1254, 0.9849], ["O", 0.3629, 0.0714, 0.5473], ["O", 0.7199, 0.0143, 0.5352], ["O", 0.6393, 0.6117, 0.4534], ["O", 0.1867, 0.3041, 0.7373], ["O", 0.1605, 0.191, 0.8312], ["O", 0.6146, 0.1784, 0.6022], ["Y", 0.6695, 0.0194, 0.8204], ["Y", 0.7764, 0.2255, 0.9129], ["Y", 0.0281, 0.3749, 0.7025], ["Y", 0.3406, 0.5618, 0.7101], ["O", 0.7088, 0.1716, 0.7781], ["Y", 0.8394, 0.8377, 0.9064], ["Y", 0.4877, 0.3341, 0.8798], ["O", 0.9674, 0.0508, 0.7644], ["Y", 0.1969, 0.8899, 0.9149], ["O", 0.4712, 0.4823, 0.4852], ["O", 0.2134, 0.4346, 0.9446], ["O", 0.2668, 0.3049, 0.4864], ["O", 0.3406, 0.1898, 0.8945], ["O", 0.7666, 0.4376, 0.9487], ["Y", 0.2243, 0.3636, 0.8022], ["O", 0.4302, 0.7488, 0.8143], ["O", 0.3318, 0.6483, 0.5556], ["Y", 0.6683, 0.7564, 0.6908], ["Y", 0.4685, 0.8563, 0.756], ["Y", 0.5102, 0.3184, 0.6383], ["O", 0.011, 0.8165, 0.952], ["O", 0.0396, 0.2196, 0.5474], ["O", 0.206, 0.7369, 0.4858], ["O", 0.3694, 0.8812, 0.4566], ["O", 0.904, 0.6463, 0.8929], ["O", 0.8789, 0.3873, 0.4594], ["Y", 0.8292, 0.5898, 0.6099], ["Y", 0.524, 0.564, 0.797], ["Y", 0.1661, 0.6264, 0.606], ["O", 0.885, 0.3751, 0.7492], ["O", 0.5118, 0.8351, 0.5727], ["O", 0.7383, 0.5747, 0.8184], ["Y", 0.9924, 0.4122, 0.5343], ["Y", 0.002, 0.0611, 0.8331], ["Y", 0.2762, 0.5263, 0.5063], ["O", 0.2121, 0.7123, 0.8781], ["O", 0.1351, 0.1403, 0.985], ["O", 0.8737, 0.203, 0.8544], ["O", 0.8476, 0.9134, 0.8424], ["O", 0.4995, 0.8749, 0.6812], ["O", 0.9669, 0.2089, 0.6761], ["O", 0.8194, 0.6621, 0.7247], ["O", 0.6706, 0.8564, 0.7737], ["Y", 0.4651, 0.0661, 0.9281], ["Y", 0.9107, 0.0567, 0.5396], ["O", 0.9934, 0.6042, 0.5577], ["O", 0.1258, 0.4221, 0.8622], ["Y", 0.3282, 0.0753, 0.833], ["O", 0.0575, 0.532, 0.4769], ["O", 0.9825, 0.6925, 0.6359], ["O", 0.3452, 0.6549, 0.6467], ["O", 0.2786, 0.7728, 0.7333], ["Y", 0.2249, 0.724, 0.8047], ["O", 0.5049, 0.5398, 0.8702], ["Y", 0.4979, 0.6371, 0.5993], ["Y", 0.0151, 0.6806, 0.7048], ["Y", 0.8376, 0.1329, 0.7225], ["Y", 0.6455, 0.4498, 0.5321], ["O", 0.1363, 0.1237, 0.4531], ["O", 0.1826, 0.4384, 0.5589], ["O", 0.6469, 0.5769, 0.6535], ["O", 0.3082, 0.9804, 0.9634], ["O", 0.0951, 0.0387, 0.8948], ["O", 0.6857, 0.3627, 0.8719], ["Y", 0.4616, 0.7399, 0.8844], ["Y", 0.2898, 0.2055, 0.6877], ["O", 0.6602, 0.7605, 0.8915], ["Y", 0.3348, 0.8664, 0.546], ["O", 0.2137, 0.834, 0.5995], ["O", 0.6244, 0.406, 0.7671], ["O", 0.8024, 0.7578, 0.4849], ["O", 0.7435, 0.7988, 0.6233], ["Y", 0.9217, 0.8961, 0.6328], ["O", 0.6241, 0.6215, 0.9781], ["O", 0.3834, 0.9356, 0.8832], ["O", 0.7002, 0.2753, 0.6809], ["O", 0.7852, 0.0025, 0.9458], ["O", 0.6966, 0.2691, 0.4926], ["O", 0.1454, 0.5402, 0.6848], ["O", 0.6039, 0.1243, 0.8808], ["O", 0.817, 0.402, 0.5703], ["Y", 0.7821, 0.3493, 0.8086], ["O", 0.4381, 0.7602, 0.9539], ["O", 0.2593, 0.02, 0.7033], ["O", 0.0644, 0.8632, 0.6846], ["O", 0.8809, 0.0767, 0.606], ["O", 0.4115, 0.2903, 0.8132], ["O", 0.6771, 0.6246, 0.5584], ["O", 0.4855, 0.1464, 0.6882], ["Y", 0.0922, 0.5716, 0.9041], ["O", 0.032, 0.7465, 0.7739], ["Y", 0.1205, 0.9429, 0.7443], ["Y", 0.995, 0.7488, 0.5093], ["Y", 0.7306, 0.4654, 0.708], ["Y", 0.8275, 0.7413, 0.7936], ["O", 0.9651, 0.2586, 0.9489], ["Y", 0.6027, 0.0286, 0.6514], ["Y", 0.7081, 0.8243, 0.5524], ["O", 0.7647, 0.9763, 0.686], ["O", 0.5277, 0.6556, 0.7341], ["O", 0.3171, 0.2556, 0.6222], ["O", 0.1205, 0.6283, 0.9796], ["O", 0.3079, 0.5421, 0.7821], ["O", 0.5379, 0.044, 0.4739], ["Y", 0.7172, 0.5619, 0.8901], ["Y", 0.5641, 0.1241, 0.5341], ["O", 0.4837, 0.0418, 0.7882], ["Y", 0.5269, 0.2377, 0.7523], ["Y", 0.2383, 0.2319, 0.5582], ["O", 0.92, 0.8615, 0.5599], ["O", 0.4893, 0.287, 0.9528], ["O", 0.5137, 0.436, 0.5806], ["O", 0.9999, 0.9513, 0.4834]]}, "definitions": "The barrier for holes is the channel's valence edge less the insulator's, and that for electrons is the insulator's conduction edge less the channel's. By our own rule, the glass's valence edge passes over one filled level for every 20 anions, which in oxides usually puts it 0.2 to 0.7 eV under the highest, and with nitrogen can put it further. Its conduction edge passes over up to as many empty levels that are spread over fewer than ten atoms.", "run_times": ["r²SCAN and HSE06 on the channel's crystal in our DFT code (8 atoms): 120 s on 16 vCPUs (Intel Xeon).", "melt, quench and vibrations of the glass with PET-MAD, 6 runs (100 atoms): 794 to 1,457 s each on 4 vCPUs (AMD EPYC, Intel Xeon).", "r²SCAN relaxation of the glass in our DFT code, 6 runs (100 atoms): 71 to 793 s each on 16 vCPUs (AMD EPYC, Intel Xeon).", "levels of the glass in our DFT code, once with HSE06 and twice with dielectric-dependent PBE0, 6 runs (100 atoms): 268 to 374 s each on 16 vCPUs (AMD EPYC, Intel Xeon).", "melt and quench of the insulator on the channel with PET-MAD, 10 runs (214 atoms): 594 to 1,155 s each on 16 vCPUs (AMD EPYC, Intel Xeon).", "r²SCAN relaxation of the stack in our DFT code, 10 runs (214 atoms): 124 to 294 s each on 16 vCPUs (AMD EPYC, Intel Xeon)."]}